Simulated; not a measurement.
{"formula": "SrAu2Ga2", "space_group": "P4/nmm", "property": "Bader charges", "method": {"name": "r²SCAN, with Bader's analysis of the density", "program": "our DFT code", "known_error": "In our tests on over 100 crystals, our DFT code's and VASP's mean charges of an element differed by 0.01 e in the median, and by about 0.3 e at most, in perchlorates, where our DFT code's match a calculation with all the electrons."}, "notes": ["Sites are numbered by element in the order of the structure's list, and are given only where an element's atoms differ by 0.05 e or more.", "A Bader charge is not an oxidation state: in a salt it's usually smaller, and in an alloy it also counts how the atoms share the space.", "Our own script averages the atoms' charges, and gives any maximum of the density on a bond between two like atoms of a non-metal or metalloid to those atoms.", "Electrons between the atoms, as in an electride, count as an atom's unless the density has a maximum there.", "The values leave out spin–orbit coupling."], "values": {"mean_charges_e": {"Sr": 1.45, "Au": -1.06, "Ga": 0.34}, "charges_of_unlike_sites_e": {"Au1": -0.88, "Au2": -1.25}, "mean_basin_volumes_Å3": {"Sr": 18.9, "Au": 27.0, "Ga": 17.0}}, "structure": {"origin_choice": 2, "cell": {"a": 4.512, "c": 10.5}, "sites": [["Sr", "2c", 0.25, 0.25, 0.2509], ["Au", "2a", 0.75, 0.25, 0], ["Au", "2c", 0.25, 0.25, 0.6286], ["Ga", "2b", 0.75, 0.25, 0.5], ["Ga", "2c", 0.25, 0.25, 0.8742]], "relaxed_in": "r²SCAN", "starting_structure": "a calculated one from the Materials Project"}, "ground_state": {"method": "r²SCAN", "program": "our DFT code", "energy_above_hull_meV_per_atom": 0, "magnetic_order": "none"}, "run_times": {"this_property": ["Our DFT code, r²SCAN single point with Bader charges (10 atoms, 432 k-points): 30 s on 4 vCPUs (AMD EPYC)."]}}